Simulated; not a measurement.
{"formula": "GdSn2", "space_group": "Cmcm", "property": "altermagnetism and spin splitting", "method": {"name": "r²SCAN", "program": "dft", "known_error": "Its classing of a given order agreed with a second analysis for all 137 antiferromagnets in our tests, so it is as sure as the calculated order and structure."}, "notes": ["In the calculated order, spins are opposed in half of the Gd–Gd pairs at 4.00 Å and in all at 4.35 Å. The real crystal's pattern can be another.", "The values leave out spin–orbit coupling.", "The remaining notes are on the crystal's structure and ground state.", "r²SCAN can choose the wrong magnetic order in a metal."], "caution": "The crystal's structure or ground state is in some doubt; see the notes after the results.", "values": {"is_altermagnet": false, "largest_spin_moment_within_a_sphere_μB": 7.18}, "structure": {"cell": {"a": 4.433, "b": 16.679, "c": 4.35}, "sites": [["Gd", "4c", 0, 0.1006, 0.25], ["Sn", "4c", 0, 0.4397, 0.25], ["Sn", "4c", 0, 0.7488, 0.25]], "relaxed_in": "r²SCAN", "starting_structure": "a calculated one from the Materials Project"}, "ground_state": {"method": "r²SCAN", "program": "dft", "energy_above_hull_meV_per_atom": 0, "magnetic_order": "antiferromagnetic"}, "notes_on_the_results": {"notes": ["It isn't an altermagnet, since a translation takes one spin's atoms to the other's, which makes the two spins' bands the same at every k-point. None of the orders that were searched is one.", "The remaining notes are on the crystal's structure and ground state.", "Learned potentials relaxed some other structures of this formula and put them higher, and DFT didn't calculate them, so one may still be lower."]}}